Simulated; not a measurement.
{"formula": "Li6H4O", "space_group": "Cmcm", "property": "refractive index and optical absorption", "method": {"name": "r²SCAN by independent particles, moved to HSE06's gap, without excitons, local fields, phonons or spin–orbit coupling", "program": "dft", "known_error": "In our tests on 54 crystals with direct gaps over 1.2 eV, it missed the refractive index measured below the gap by 3% on average, while Abbe numbers were about a quarter too high, and absorption near the edge was often only half the measured."}, "notes": ["Coordinates of k are in the reciprocal axes of the conventional cell.", "The remaining notes are on the crystal's structure and ground state.", "The gap in r²SCAN is typically 20 to 30% too narrow, by our tests."], "structure": {"cell": {"a": 2.818, "b": 9.38, "c": 13.67}, "sites": [["Li", "4a", 0, 0, 0], ["Li", "4c", 0, 0.2062, 0.25], ["Li", "8f", 0, 0.2739, 0.5909], ["Li", "8f", 0, 0.4337, 0.1704], ["O", "4c", 0, 0.8365, 0.25], ["H", "8f", 0, 0.0944, 0.132], ["H", "8f", 0, 0.3622, 0.0429]], "relaxed_in": "r²SCAN", "starting_structure": "a calculated one from the Alexandria database"}, "values": {"refractive_index_at_long_wavelengths": 1.8, "electronic_permittivity": 3.24, "refractive_index_at_589_nm": 1.85, "refractive_index_at_589_nm_by_polarisation": {"along a": 1.84, "along b": 1.86, "along c": 1.85}, "birefringence_at_long_wavelengths": 0.021, "birefringence_at_589_nm": 0.022, "abbe_number": 23, "onset_of_direct_absorption_at_1_per_μm_eV": 5.11, "onset_above_band_gap_eV": 0.31, "onset_of_direct_absorption_at_10_per_μm_eV": 5.27, "direct_absorption_at_589_nm_per_μm": 0, "efficiency_of_an_ideal_solar_cell_0.5_μm_thick_by_direct_absorption_percent": 0.0}, "ground_state": {"method": "r²SCAN", "program": "dft", "energy_above_hull_meV_per_atom": 55, "magnetic_order": "none"}, "notes_on_the_results": {"notes": ["Every transition is moved up by 0.63 eV, which makes the least direct gap 4.93 eV, as in HSE06. The band gap in HSE06 is 4.80 eV, and without phonons nothing is absorbed between the two.", "The transition across r²SCAN's least direct gap, at a point near k = (0, 0.8, 0), is forbidden or nearly so: its Kane energy 2|p|²/m is under 0.01 eV. The first transition at that point whose mean Kane energy is 1 eV or more lies 0.53 eV higher.", "Some polarisation reaches 1 per μm at 5.08 eV, and at 5.22 eV all of them do, a spread of 0.14 eV. By axis, it is first reached at 5.22 eV along a, 5.20 eV along b and 5.08 eV along c.", "Up to 12 eV, the mean ε₂, smoothed by 0.1 eV, has peaks of 4.9 at 6.7 eV, 4.5 at 7.8 eV and 4.7 at 8.6 eV.", "The onsets share the error of HSE06's gap. In our tests on crystals other than halides to which it gave 4 to 6 eV, HSE06 missed 14 measured band gaps by 0.4 eV on average, nearly always too narrow, and 28 edges of absorption by as much, either way."]}, "run_times": {"this_property": ["HSE06 single point with band energies (22 atoms, 40 k-points, bands at 8 k-points): 21 s on 16 vCPUs (Intel Xeon).", "r²SCAN single point with independent-particle optics (22 atoms, 80 k-points, 20-point k-mesh for the optics, 77 bands, k·p interpolation between the k-points): 33 s on 4 vCPUs (AMD EPYC).", "r²SCAN single point with independent-particle optics (22 atoms, 80 k-points, 1 k-point for the optics, 32 empty bands): 12 s on 4 vCPUs (Intel Xeon).", "Together these used 8.6 vCPU-minutes."]}}